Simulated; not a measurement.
{"formula": "(NH4)2Cu3(PO3F)4", "space_group": "P2_1/c", "property": "altermagnetism and spin splitting", "method": {"name": "r²SCAN+U+rVV10 (U = 3 eV on Cu)", "program": "dft", "known_error": "Its classing of a given order agreed with a second analysis for all 137 antiferromagnets in our tests, and r²SCAN overstated the largest splitting by 40% in the one metal that we set against photoemission (Yang et al., arXiv:2405.12575)."}, "notes": ["These values belong to the calculated collinear order, which may well not be the real one, and another order would have others.", "The remaining notes are on the crystal's structure and ground state.", "In our tests on ten oxides and oxychlorides of divalent Cu, the gap in r²SCAN with a U missed measured ones by 0.4 eV on average, and was from 1.0 too narrow to 0.4 too wide.", "r²SCAN+U+rVV10 can choose the wrong magnetic order, or give one to a crystal that really has none."], "caution": "Some of these results are doubtful; see the notes after them.", "structure": {"cell": {"a": 7.699, "b": 9.467, "c": 9.076, "beta": 95.07}, "sites": [["N", "4e", 0.3737, 0.0409, 0.3225], ["H", "4e", 0.2892, 0.1116, 0.3646], ["H", "4e", 0.3156, 0.0045, 0.2221], ["H", "4e", 0.3827, 0.5428, 0.8944], ["H", "4e", 0.4914, 0.0859, 0.3053], ["Cu", "2a", 0, 0, 0], ["Cu", "4e", 0.117, 0.6411, 0.1802], ["P", "4e", 0.1098, 0.1906, 0.6171], ["P", "4e", 0.3241, 0.678, 0.4804], ["O", "4e", 0.0336, 0.1622, 0.1465], ["O", "4e", 0.057, 0.0806, 0.7219], ["O", "4e", 0.0924, 0.1579, 0.4528], ["O", "4e", 0.2267, 0.565, 0.5595], ["O", "4e", 0.2751, 0.6722, 0.0209], ["O", "4e", 0.3275, 0.6563, 0.3155], ["F", "4e", 0.3131, 0.2087, 0.651], ["F", "4e", 0.4839, 0.1565, 0.952]], "relaxed_in": "r²SCAN+U+rVV10 (U = 3 eV on Cu)", "starting_structure": "a measured one from the Crystallography Open Database"}, "values": {"is_altermagnet": true, "largest_spin_moment_within_a_sphere_μB": 0.77, "wave_type": "d", "mean_splitting_in_the_top_1_eV_of_filled_states_eV": 0.014, "mean_splitting_in_the_bottom_1_eV_of_empty_states_eV": 0.003, "largest_splitting_in_those_filled_states_eV": 0.079, "is_clearly_below_other_sorts_of_order": false, "best_other_order_less_best_altermagnet_meV_per_magnetic_atom": 0.0}, "ground_state": {"method": "r²SCAN+U+rVV10", "program": "dft", "energy_above_hull_meV_per_atom": 0, "magnetic_order": "antiferromagnetic"}, "notes_on_the_results": {"notes": ["In the calculated order, spins are opposed in all of the Cu1–Cu2 pairs at 3.39 Å and in none at 3.84 Å. An element's sites are numbered as they come in the structure. The real crystal's pattern can be another.", "It is an altermagnet, of d-wave type. No translation or inversion takes one spin's atoms to the other's, but a twofold screw rotation does. So the two spins' bands are split, with a sign that changes across two surfaces through Γ. Of the orders that were searched, the best that isn't an altermagnet lies within 0.5 meV per Cu of it, which is too close to rank. That compares the best order of each sort on the structure and k-points of the search's rougher runs, and so leaves out what each gains by relaxing. The two oppose about the same shares of the near pairs of spins, so a list of orders by those shares may show them as one. An order that alternates from cell to cell is no altermagnet. For each of the 7 distinct ways to double the cell, the one that is most like this order was also run, with no atom moved from this order's own relaxed structure. The lowest of those, which alternates across the (100) planes, lies within 0.5 meV per Cu of it, which is too close to rank. The energy that is given for the best other order counts the lowest of the doubled cells too.", "The splittings leave out spin–orbit coupling, and are between each band and the same band of the other spin at its k-point. A mean splitting is over a mesh of 251 k-points that is skewed to keep off the planes where symmetry allows no splitting. The largest splitting found in the top 1 eV of the filled states is 0.079 eV, between −0.99 and −0.91 eV from the valence top, at a point near k = (0.15, 0.22, −0.2). Bands are paired in order of energy, which understates a splitting where they cross. Here k is in the reciprocal axes of the conventional cell.", "The remaining notes are on the crystal's structure and ground state.", "The lowest calculated mixture of competing phases rests on the fitted energy of Cu, with which that metal's compounds are usually off by 0.1 eV for each of its atoms, and seldom by over 0.3. Alloys and other metal-rich compounds of Cu are left out in r²SCAN+U+rVV10, and one of them might lower the mixture."]}, "run_times": {"this_property": ["r²SCAN+U+rVV10 single point with band energies (66 atoms, 60 k-points, bands at 125 k-points, spin-polarised): 2.6 min on 16 vCPUs (AMD EPYC).", "r²SCAN+U+rVV10 single point, 8 runs (spin-polarised): from 41 s (66 atoms, 32 k-points) to 1.8 min (132 atoms, 16 k-points) on 16 vCPUs (AMD EPYC), summing to 11 min.", "Together these used 3.6 vCPU-hours."]}}